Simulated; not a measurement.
{"formula": "LaGaSn", "space_group": "Cc", "property": "relaxed structure and formation energy", "method": {"name": "r²SCAN", "program": "dft", "known_error": "On alloys and other crystals with few anions or none in our tests, it missed measured formation enthalpies by 0.05 eV per atom and volumes by 1.5% on average. Its competing phases and elements may have used any of our builds. Put on one zero, their energies agreed within 0.13 meV per atom in nine of ten, but about one magnetic run in fifty ended in another state."}, "notes": ["A learned potential took the relaxation's first steps, and DFT finished it. No distortion of lower symmetry was looked for, except any that an order of spins or orbitals brings, so the crystal may be unstable against one.", "The values with spin–orbit coupling rest on a further run, with no atom moved. All the others leave it out.", "The hull is built from a list of measured and predicted phases of these elements, in the same method. Most of those were relaxed by a learned potential and then loosely by DFT, which in a few left the potential's cell as it was.", "The formation energy is relative to double hcp La, α-Ga and grey Sn.", "r²SCAN puts grey tin, the reference for Sn, about 0.1 eV per atom too far below white tin, the metal (against the real difference in Mehl et al., arXiv:2010.07168). So a metal's formation energy can be about 0.1 eV too high for each Sn atom, as our fit to measured intermetallics also finds, with a wide scatter. That changes its energy above the hull only where elemental Sn is a competing phase."], "caution": "Some of these results are doubtful; see the notes after them.", "values": {"formation_energy_eV_per_atom": -0.784, "energy_above_hull_meV_per_atom": 28, "cohesive_energy_eV_per_atom": 4.13, "band_gap_eV": 0.0, "states_at_fermi_level_per_eV_per_atom": 0.06, "unenhanced_sommerfeld_coefficient_mJ_per_K2_per_mol_of_atoms": 0.15, "density_g_per_cm3": 6.75, "volume_Å3_per_atom": 26.86, "magnetic_order": "none", "formation_energy_with_spin_orbit_eV_per_atom": -0.786, "band_gap_with_spin_orbit_eV": 0.0, "states_at_fermi_level_with_spin_orbit_per_eV_per_atom": 0.06, "dimensions_of_bonding": 3, "is_polar": true, "nearest_neighbours_Å": {"Ga–Sn": 2.66, "La–Ga": 3.11}, "neighbours": {"La": "6 Ga (3 at 3.11 to 3.18 and 3 at 3.80 to 3.84 Å) and 6 Sn at 3.32 to 3.61 Å", "Ga": "3 Sn (1 at 2.66, 1 at 2.71 and 1 at 2.72 Å) and 6 La (3 at 3.11 to 3.18 and 3 at 3.80 to 3.84 Å)", "Sn": "3 Ga (1 at 2.66, 1 at 2.71 and 1 at 2.72 Å) and 6 La at 3.32 to 3.61 Å"}, "lowest_mixture_of_other_formulas": [{"formula": "La3Ga4Sn2", "space_group": "C2/m", "share_of_atoms": 0.667, "formation_energy_eV_per_atom": -0.808, "structure_is_from": "Alexandria"}, {"formula": "La4Ga2Sn5", "space_group": "P2/m", "share_of_atoms": 0.204, "formation_energy_eV_per_atom": -0.812, "structure_is_from": "Alexandria"}, {"formula": "La2Sn5", "space_group": "Cmmm", "share_of_atoms": 0.13, "formation_energy_eV_per_atom": -0.641, "structure_is_from": "the Materials Project"}], "energy_above_that_mixture_meV_per_atom": 4}, "structure": {"cell": {"a": 6.445, "b": 6.425, "c": 8.407, "beta": 112.2}, "sites": [["La", "4a", 0, 0.1171, 0], ["Ga", "4a", 0.1407, 0.4349, 0.667], ["Sn", "4a", 0.3945, 0.1074, 0.8333]], "relaxed_in": "r²SCAN", "before_relaxation": {"source": "a calculated one from the Alexandria database", "space_group": "Cc", "cell": {"a": 6.444, "b": 6.416, "c": 8.49, "beta": 112.07}, "sites": [["La", "4a", 0, 0.1153, 0], ["Ga", "4a", 0.145, 0.4391, 0.6673], ["Sn", "4a", 0.3933, 0.1051, 0.8337]]}}, "notes_on_the_results": {"notes": ["The states at the Fermi level are averaged over about 0.1 eV. Its bands overlap so little that this average may be what gives it most of them, so they and the Sommerfeld coefficient are only rough.", "The crystal lies 28 meV per atom above another structure of this formula, one from Alexandria in space group P3m1. That structure has a formation energy of −0.811 eV per atom and 27.1 Å³ per atom, and is listed with 3 atoms in its primitive cell. On its own mesh of k-points, that structure's gap is zero in r²SCAN.", "No lower state came from starting with parallel spins.", "It has no gap, as the valence and conduction bands overlap, by at least 0.15 eV.", "With spin–orbit coupling it has no gap, as the valence and conduction bands overlap by at least 0.19 eV. Without it there is none, as they overlap by at least 0.15 eV. The two overlaps come from different k-points, so a change in them needn't all be the coupling's.", "Its bands, in r²SCAN, touch or overlap only slightly, and that functional can close a real gap."]}, "run_times": {"relaxation_and_ground_state": ["The learned potential PET-MAD, first guess at the structure, which DFT may not use (6 atoms): 10 s on 4 vCPUs (Intel Xeon).", "r²SCAN single point, 5 runs (6 atoms): from 13 s (243 k-points, light settings) to 40 s (576 k-points) on 4 vCPUs (Intel Xeon), summing to 2.0 min.", "r²SCAN relaxation (6 atoms, 120 k-points, 6 steps): 46 s on 4 vCPUs (Intel Xeon).", "r²SCAN relaxation (6 atoms, 243 k-points, 4 steps): 8 s on 16 vCPUs (AMD EPYC).", "r²SCAN single point with band energies, 2 runs (6 atoms, 288 k-points): 9 s (bands at 411 k-points) and 21 s (bands at 1,385 k-points) on 16 vCPUs (AMD EPYC).", "r²SCAN single point with band energies, 2 runs (6 atoms, 288 k-points): 24 s (bands at 15 k-points) and 26 s (bands at 30 k-points) on 4 vCPUs (Intel Xeon).", "r²SCAN single point with density of states (6 atoms, 147 k-points, 1,176-point k-mesh for the density of states): 17 s on 16 vCPUs (Intel Xeon).", "r²SCAN+SOC single point with density of states (6 atoms, 147 k-points, 1,176-point k-mesh for the density of states): 73 s on 16 vCPUs (AMD EPYC).", "r²SCAN+SOC single point with band energies (6 atoms, 147 k-points, bands at 14 k-points): 15 s on 16 vCPUs (Intel Xeon).", "Together these used 53 vCPU-minutes."]}}